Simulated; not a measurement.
{"formula": "AuSbSe", "space_group": "Pmn2_1", "property": "Mössbauer parameters", "of": {"nucleus": "121Sb"}, "method": {"name": "r²SCAN+rVV10", "program": "dft", "known_error": "In our tests its isomer shifts missed 16 measured ones by 0.5 mm/s on average, and its quadrupole couplings missed 83 measured ones of various elements, three of them Sb's, by 10% in the median."}, "notes": ["The parameters are for atoms at rest. Velocities are for the γ ray of 37.13 keV. The coupling is eQVzz, for the ground level's tabulated quadrupole moment Q of −543 mb (Stone, IAEA, INDC(NDS)-0833, 2021).", "The isomer shift is against InSb, from the density at the nucleus by a straight line that is fitted to the measured shifts of 16 sites. In our tests that line put InSb itself at +0.47 mm/s, and not at zero. How well it ranks similar crystals hasn't been tested.", "Spin–orbit coupling is left out, which can move the gradients at and beside Au and Sb. In our tests it moved some heavy elements' by next to nothing, and Bi's in Bi₂Se₃ by over half."], "caution": "The crystal's structure or ground state is in some doubt; see the notes after the results.", "structure": {"cell": {"a": 3.953, "b": 5.018, "c": 7.748}, "sites": [["Au", "2a", 0, 0.2385, 0], ["Sb", "2a", 0, 0.0562, 0.3669], ["Se", "2a", 0, 0.4461, 0.5883]], "relaxed_in": "r²SCAN+rVV10", "starting_structure": "a calculated one from the Alexandria database"}, "values": {"sites": {"Sb": {"isomer_shift_mm_per_s": -2.87, "quadrupole_coupling_mm_per_s": -9.12, "Vzz_1e21_V_per_m2": 20.8, "asymmetry": 0, "Vzz_axis": "at 12° to its shortest bond (to Se)"}}}, "ground_state": {"method": "r²SCAN+rVV10", "program": "dft", "energy_above_hull_meV_per_atom": 57, "magnetic_order": "none"}, "notes_on_the_results": {"notes": ["By Löwdin's projections, Sb's valence shell holds 1.84 s and 3.07 p electrons, of which the p orbital along the axis of Vzz holds 0.81 electrons, and the two across it 1.13 each on average. These counts move charge from anions to cations, so they compare only between sites with like neighbours, and to about 0.03 electron. In our tests such counts followed large changes of a gradient, but not always those of about 10%. In a few test crystals an s electron was worth about −19 mm/s of shift, and a p electron +1.", "The remaining notes are on the crystal's structure and ground state.", "Another structure of this formula, one built by analogy with a form of AuSbTe, in space group C2/c, lies 56 meV per atom below the crystal."]}, "run_times": {"this_property": ["r²SCAN+rVV10 single point with electric field gradients, 2 runs (6 atoms): 23 s (1,188 k-points) and 36 s (2,520 k-points) on 16 vCPUs (Intel Xeon).", "r²SCAN+rVV10 single point (6 atoms, 600 k-points): 24 s on 4 vCPUs (AMD EPYC).", "Together these used 17 vCPU-minutes."]}}